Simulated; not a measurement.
{"formula": "Sr3Bi4", "space_group": "Cmcm", "property": "relaxed structure and formation energy", "method": {"name": "r²SCAN+rVV10", "program": "dft"}, "notes": ["A learned potential took the relaxation's first steps, and DFT finished it. No distortion of lower symmetry was looked for, except any that an order of spins or orbitals brings, so the crystal may be unstable against one.", "The values with spin–orbit coupling rest on a further run, with no atom moved. All the others leave it out.", "The hull is built from a list of measured and predicted phases of these elements, in the same method. Most of those were relaxed by a learned potential and then loosely by DFT, which in a few left the potential's cell as it was.", "Without spin–orbit coupling, which lowers free atoms of Tl, Pb, Bi and Po, the cohesive energy is too high.", "The states at the Fermi level are averaged over about 0.1 eV.", "A label such as Sr1 counts that element's sites, in the structure's order.", "The formation energy is relative to fcc Sr (ferromagnetic in r²SCAN+rVV10, unlike the real metal; the moments lower that metal by about 8 meV per Sr atom) and rhombohedral Bi."], "values": {"formation_energy_eV_per_atom": -0.873, "energy_above_hull_meV_per_atom": 29, "cohesive_energy_eV_per_atom": 3.16, "band_gap_eV": 0.0, "states_at_fermi_level_per_eV_per_atom": 0.27, "unenhanced_sommerfeld_coefficient_mJ_per_K2_per_mol_of_atoms": 0.65, "density_g_per_cm3": 7.35, "volume_Å3_per_atom": 35.47, "magnetic_order": "none", "formation_energy_with_spin_orbit_eV_per_atom": -0.868, "band_gap_with_spin_orbit_eV": 0.0, "states_at_fermi_level_with_spin_orbit_per_eV_per_atom": 0.35, "dimensions_of_bonding": 3, "is_polar": false, "nearest_neighbours_Å": {"Bi–Bi": 3.22, "Sr–Bi": 3.38}, "neighbours": {"Sr1": "7 Bi (1 at 3.38, 4 at 3.45 and 2 at 3.68 Å) [2 more Bi at 4.33 Å]", "Sr2": "8 Bi at 3.50 to 3.61 Å", "Bi1": "4 Bi at 3.36 Å and 4 Sr at 3.52 Å", "Bi2": "2 Bi at 3.22 Å and 7 Sr (1 at 3.38, 4 at 3.55 and 2 at 3.68 Å)", "Bi3": "3 Bi (1 at 3.22 and 2 at 3.36 Å) and 6 Sr at 3.45 to 3.61 Å"}, "lowest_mixture_of_other_formulas": [{"formula": "Sr2Bi3", "space_group": "Pnna", "share_of_atoms": 0.769, "formation_energy_eV_per_atom": -0.855, "structure_is_from": "the Materials Project"}, {"formula": "Sr11Bi10", "space_group": "I4/mmm", "share_of_atoms": 0.231, "formation_energy_eV_per_atom": -1.06, "structure_is_from": "the Materials Project"}], "energy_above_that_mixture_meV_per_atom": 29}, "structure": {"cell": {"a": 4.701, "b": 12.425, "c": 17.004}, "sites": [["Sr", "4c", 0, 0.0683, 0.25], ["Sr", "8f", 0, 0.3354, 0.0966], ["Bi", "4a", 0, 0, 0], ["Bi", "4c", 0, 0.7958, 0.25], ["Bi", "8f", 0, 0.3743, 0.6075]], "relaxed_in": "r²SCAN+rVV10", "before_relaxation": {"source": "a calculated one from the Alexandria database", "space_group": "Cmcm", "cell": {"a": 4.775, "b": 12.565, "c": 17.159}, "sites": [["Sr", "4c", 0, 0.0642, 0.25], ["Sr", "8f", 0, 0.3327, 0.0968], ["Bi", "4a", 0, 0, 0], ["Bi", "4c", 0, 0.791, 0.25], ["Bi", "8f", 0, 0.3779, 0.6065]]}}, "notes_on_the_results": {"notes": ["Another structure of this formula, one built by analogy with a form of Sr₃As₄, in space group Fdd2, lies 6 meV per atom below the crystal. That structure has a formation energy of −0.879 eV per atom and 36.4 Å³ per atom, and is listed with 14 atoms in its primitive cell. On its own mesh of k-points, that structure's gap is 0.1 eV in r²SCAN+rVV10 (a full calculation, which looks between those k-points, may find it up to 1 eV narrower, or closed).", "The relaxed crystal is itself among the listed phases, one from Alexandria.", "No moments survive from a start with parallel spins.", "It has no gap, as the valence and conduction bands overlap, by at least 0.51 eV.", "With spin–orbit coupling it has no gap, as the valence and conduction bands overlap by at least 0.35 eV. Without it there is none, as they overlap by at least 0.51 eV. The two overlaps come from different k-points, so a change in them needn't all be the coupling's."], "on_the_method": {"known_error": "On compounds with a large volume per atom in our tests, it missed measured formation enthalpies by 0.06 eV per atom and volumes by 1.7% on average. Its competing phases and elements may have used any of our builds. Put on one zero, their energies agreed within 0.13 meV per atom in nine of ten, but about one magnetic run in fifty ended in another state."}}, "run_times": {"relaxation_and_ground_state": ["The learned potential PET-MAD, first guess at the structure, which DFT may not use (14 atoms): 8 s on 4 vCPUs (AMD EPYC).", "r²SCAN+rVV10 single point, 2 runs (14 atoms): 19 s (80 k-points, light settings) and 24 s (24 k-points, spin-polarised) on 4 vCPUs (AMD EPYC).", "r²SCAN+rVV10 single point (14 atoms, 80 k-points, spin-polarised, light settings): 12 s on 16 vCPUs (AMD EPYC).", "r²SCAN+rVV10 relaxation, 2 runs (14 atoms): 20 s (96 k-points, 6 steps) and 21 s (192 k-points, 3 steps) on 16 vCPUs (AMD EPYC).", "r²SCAN+rVV10 single point with band energies, 2 runs (14 atoms, 120 k-points): 13 s (bands at 8 k-points) and 34 s (bands at 112 k-points) on 16 vCPUs (AMD EPYC).", "r²SCAN+rVV10 single point with density of states (14 atoms, 54 k-points, 432-point k-mesh for the density of states): 21 s on 16 vCPUs (AMD EPYC).", "r²SCAN+rVV10+SOC single point with density of states (14 atoms, 54 k-points, 432-point k-mesh for the density of states): 70 s on 16 vCPUs (AMD EPYC).", "r²SCAN+rVV10+SOC single point with band energies (14 atoms, 54 k-points, bands at 12 k-points): 28 s on 16 vCPUs (AMD EPYC).", "Together these used 62 vCPU-minutes."]}}